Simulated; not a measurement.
{"subject": "Segregation of O as an interstitial to the coincidence interface of Al3Sc(111) with N-terminated WC-type TaN(0001)", "series": ["Guests as interstitials at the coincidence interface of Al3Sc(111) with N-terminated WC-type TaN(0001), in which the guest changes", "O as an interstitial at the interfaces of Al3Sc (L12), in which the other material or the faces that meet changes"], "method": "Plane-wave PAW r²SCAN, at a cutoff of 540 eV, with no spin–orbit coupling, zero-point energy or entropy. The periodic cell has 156 sites and one guest for every 0.87 nm² of the interface, 10.0 Å from its images. Its size is fixed, and its second interface, whose atoms are held, is 13.1 Å away across the Al3Sc. The learned potential PET-MAD proposed forms at the interface from 57 starts. r²SCAN relaxed 6 of those forms, mostly the likeliest to be lowest. The perfect crystal, in a cell of 108 sites, was searched likewise. Throughout, the perfect crystal included, the guest is an added atom. It may prefer another sort of site, which isn't compared here. A guest beside a vacancy wasn't tried, and a large one may lie lower there. Nor was it tried on the sites of the TaN or inside that, where it may lie lower. Relaxations ran to 0.015 eV/Å, looser than the program's default, on 4 k-points with a Gaussian smearing of 0.25 eV. Each energy is a single point on 28 k-points, at a smearing of 0.15 eV, with a search for lower electronic states, extrapolated to no smearing. In those the program solves a few k-points and interpolates to the rest, which isn't its default, and the search's trials take a coarser mesh. The other cells' meshes are about as dense. The other methods are such single points on r²SCAN's lowest structures, scaled to their own volume of Al3Sc: PBEsol (510 eV, lengths × 0.9961) and RPBE (510 eV, lengths × 1.0128). Neighbours are an element's atoms up to 1.25 times as far as its nearest. A Bader charge is left out where the program warned that the basins are ill-defined. A segregation energy is a form's energy less that of the guest's lowest form in the perfect crystal, so a negative one means that the interface binds it. Whether the guest would dissolve or precipitate isn't tested.", "known_errors": "In our tests on 6 cases at interfaces, twice the area moved the lowest segregation energy by 0.04 eV on average (8% of the mean size, and at most 0.11 eV), and the change in the work of separation by 0.07 eV on average (8% of the mean size, and at most 0.18 eV). Harder searches on other potentials found a form over 0.05 eV lower, in the bulk or at the interface, in none of 20 random cases, and on the faces in 4 of 20. None of those tests had a compound wire or SiO2. An added guest in a conducting compound has many forms. ", "lab_check": "Too few measurements could be compared to pass or fail our segregation energies at interfaces. Against the only one, a loosely measured enthalpy at Al's interface with Al₂O₃, r²SCAN bound the guest too weakly, by 57% of the measured size.", "clean_interface": {"method": "r²SCAN", "surface_cells_of_wire_and_partner": [1, 4], "angle_between_their_shortest_lattice_vectors_deg": 0.0, "wire_strain_percent": 0, "partner_principal_strains_percent": [-1.6, -1.6], "wire_thickness_A": 13.1, "partner_thickness_A": 9.9, "wire_atoms_in_a_full_layer": 12, "wire_atoms_added_at_the_interface": 0, "wires_outer_layers": [{"atoms": 12, "spacing_from_the_partners_first_layer_A": 1.2}], "pairs_across_the_interface": {"Al-N": {"shortest_A": 2.01, "within_2.3_A": {"pairs_per_nm2": 31.1, "mean_A": 2.02}}, "Al-Ta": {"shortest_A": 3.06, "within_3.49_A": {"pairs_per_nm2": 31.1, "mean_A": 3.08}}, "Sc-N": {"shortest_A": 2.17, "within_2.89_A": {"pairs_per_nm2": 10.4, "mean_A": 2.17}}, "Sc-Ta": {"shortest_A": 3.2, "within_4.08_A": {"pairs_per_nm2": 10.4, "mean_A": 3.2}}}, "work_of_separation_J_m2": 5.52, "work_of_parting_one_layer_within_the_wire_J_m2": 2.63, "found_by": "learned potentials' searches over translations and the number of the wire's formula units, with the lowest forms relaxed in r²SCAN. The orientation and termination were chosen, and the interface was kept sharp."}, "in_the_perfect_crystal": [{"form": "interstitial", "r²SCAN": {"nearest_site_of_the_clean_cell_A": 1.7, "guest_to_neighbours_A": {"Al": [1.82, 1.82, 1.82], "Sc": [2.12]}, "guest_Voronoi_volume_A3": 10.5, "largest_move_of_the_host_A": 0.13, "guest_Bader_charge_e": -1.87}}, {"form": "interstitial", "r²SCAN": {"nearest_site_of_the_clean_cell_A": 1.53, "guest_to_neighbours_A": {"Al": [1.76, 1.76], "Sc": [2.21, 2.21]}, "guest_Voronoi_volume_A3": 10.5, "largest_move_of_the_host_A": 0.24, "guest_Bader_charge_e": -1.8, "above_the_lowest_eV": 0.36}}], "at_the_interface": [{"form": "interstitial, 1.4 Å from the plane", "such_places_per_nm2": 10.37, "r²SCAN": {"nearest_site_of_the_clean_cell_A": 1.55, "guest_to_neighbours_A": {"Al": [1.8, 1.84, 1.84], "Sc": [2.07]}, "guest_Voronoi_volume_A3": 10.1, "largest_move_of_the_host_A": 0.26, "segregation_energy_eV": -1.18}}, {"form": "interstitial, 1.3 Å from the plane", "such_places_per_nm2": 3.46, "r²SCAN": {"nearest_site_of_the_clean_cell_A": 1.73, "guest_to_neighbours_A": {"Al": [1.83, 1.83, 1.83], "Sc": [1.97], "N": [2.51, 2.51, 2.51]}, "guest_Voronoi_volume_A3": 9.9, "largest_move_of_the_host_A": 0.24, "guest_Bader_charge_e": -1.76, "segregation_energy_eV": -1.05}}, {"form": "interstitial, 2.7 Å from the plane", "such_places_per_nm2": 3.46, "r²SCAN": {"nearest_site_of_the_clean_cell_A": 1.69, "guest_to_neighbours_A": {"Al": [1.83, 1.83, 1.83], "Sc": [2.08]}, "guest_Voronoi_volume_A3": 10.4, "largest_move_of_the_host_A": 0.15, "segregation_energy_eV": -0.07}}, {"form": "interstitial, 2.5 Å from the plane", "such_places_per_nm2": 10.37, "r²SCAN": {"nearest_site_of_the_clean_cell_A": 1.59, "guest_to_neighbours_A": {"Al": [1.8, 1.8], "Sc": [2.11, 2.17]}, "guest_Voronoi_volume_A3": 10.2, "largest_move_of_the_host_A": 0.22, "guest_Bader_charge_e": -1.78, "segregation_energy_eV": -0.04}}, {"form": "interstitial, 3.5 Å from the plane", "such_places_per_nm2": 10.37, "r²SCAN": {"nearest_site_of_the_clean_cell_A": 1.66, "guest_to_neighbours_A": {"Al": [1.83, 1.83, 1.87], "Sc": [2.11]}, "guest_Voronoi_volume_A3": 10.6, "largest_move_of_the_host_A": 0.19, "segregation_energy_eV": -0.01}}, {"form": "interstitial, 2.1 Å from the plane", "such_places_per_nm2": 10.37, "r²SCAN": {"nearest_site_of_the_clean_cell_A": 1.53, "guest_to_neighbours_A": {"Al": [1.75, 1.89, 1.89], "Sc": [2.21]}, "guest_Voronoi_volume_A3": 10.8, "largest_move_of_the_host_A": 0.22, "guest_Bader_charge_e": -1.86, "segregation_energy_eV": 0.04}}], "lowest_form": {"segregation_energy_eV": {"r²SCAN": -1.18, "PBEsol": -1.03, "RPBE": -0.97}, "agreement": "The methods agree on the sign. In r²SCAN, PBEsol and RPBE the interface binds the guest. They span 0.21 eV, or 18% of the largest."}, "cohesion": {"method": "The cell is parted between its two materials by 13 Å of vacuum, with a dipole correction, and relaxed. The change in the work of separation is the guest's energy on the faces less that in its lowest form at the interface (Rice and Wang's measure), so a positive one strengthens it and a negative one embrittles it. This is ideal brittle parting, with no plasticity, and it matters only as far as the guest gathers there. r²SCAN relaxed 5 forms on the faces, all but one from the potential. The two materials stay joined at the cell's second interface.", "lab_check": "This sort missed its lab check, of the sign of a guest's effect on adhesion. With the guest in the lowest form that counted on either face, r²SCAN (in some cases r²SCAN+rVV10) had the right sign in 12 of 13 cases where it lowers a measured adhesion, and in 6 of 11 where it raises one (3 of 11 before we found values on oxides' faces unsound, and stopped counting them). With the guest kept on the wire's face those were 9 of 13 and 9 of 11. Most of the measurements are loose, and a bare face can be far more reactive than a real one.", "doubts": ["Some of these results are doubtful; see the notes after them."], "with_the_guest_on_the_face_of_the_wire": {"form": "added, 0.8 Å beyond the outermost plane of the face of Al3Sc", "r²SCAN": {"guest_to_neighbours_A": {"Al": [1.82, 1.82], "Sc": [2.03]}, "largest_move_of_the_host_A": 0.11, "guest_Bader_charge_e": -1.7, "change_in_work_function_eV": -0.04, "segregation_energy_eV": -1.68}, "change_in_work_of_separation_eV_per_guest": {"r²SCAN": -0.5, "PBEsol": -0.6, "RPBE": -0.62}, "at_this_coverage": {"r²SCAN": {"J_m2": -0.09, "percent_of_the_clean_work": -1.7}}, "agreement": "The methods agree on the sign. In r²SCAN, PBEsol and RPBE it lowers the work of separation of the interface. They span 0.12 eV, or 19% of the largest."}, "with_the_guest_on_the_face_of_the_other_material": {"form": "added, on an atom of Ta that has come out through the N layer of the face of TaN", "r²SCAN": {"guest_to_neighbours_A": {"Ta": [1.73]}, "largest_move_of_the_host_A": 0.13, "guest_Bader_charge_e": -0.96, "change_in_work_function_eV": 2.39, "segregation_energy_eV": -0.1}, "change_in_work_of_separation_eV_per_guest": {"r²SCAN": 1.08, "PBEsol": 0.89, "RPBE": 0.44}, "at_this_coverage": {"r²SCAN": {"J_m2": 0.2, "percent_of_the_clean_work": 3.6}}, "agreement": "The methods agree on the sign. In r²SCAN, PBEsol and RPBE it raises the work of this parting, which isn't the easiest. They span 0.64 eV, or 59% of the largest."}, "notes_on_the_results": {"doubts": ["Relaxed again without the guest, the host of the form on the TaN ends in another form, 1.42 eV below the clean parted cell in r²SCAN. The guest's energies there count from that host. If it takes that form only once the guest has gone, they're too high by as much.", "The clean Al3Sc parts more easily within itself, so this isn't where the joint would break, and its own atoms may also gain by staying on the other face.", "So its faces are metastable, and the value of a guest that disturbs them is unsure by up to about 1.4 eV."]}}, "structure": {"about": "The lowest form at the interface, relaxed in r²SCAN, in Å, from the guest outwards. The interface is normal to z.", "cell": [[8.669, 5.005, 0.0], [-8.669, 5.005, 0.0], [-2.89, 1.668, 22.965]], "atoms": "O 0.00 0.00 0.00; Al -0.30 0.16 -1.77; Al 1.26 0.97 0.92; Al -0.22 -1.58 0.91; Sc -1.68 0.97 0.72; N 1.28 -0.74 2.03; N -0.17 1.80 2.06; N -1.64 -0.76 2.06; Al 2.68 0.13 -1.57; Al 1.22 -2.39 -1.57; Al 2.73 -1.58 0.88; Sc 1.27 2.67 -1.60; Sc -1.69 -2.44 -1.60; Ta -0.20 0.11 3.45; Al -1.65 2.64 -1.56; Al -3.11 0.10 -1.56; Al -0.15 3.42 0.86; Al -3.04 -1.59 0.86; N 2.67 1.80 2.07; N -0.23 -3.21 2.07; N -3.13 1.80 2.06; Sc 1.24 -0.72 -3.93; Sc 4.12 0.95 0.70; Sc 1.24 -4.05 0.70; Al -0.19 1.81 -3.98; Al -1.67 -0.75 -3.98; Ta 2.70 0.11 3.46; Ta 1.25 -2.40 3.46; Al 2.65 3.42 0.87; Al -1.64 -4.01 0.87; Ta 1.25 2.62 3.47; Ta -1.64 -2.39 3.47; Ta -1.64 2.61 3.45; Ta -3.08 0.11 3.45; N 4.14 -0.75 2.06; Al -4.55 1.00 0.87; N 1.25 4.25 2.05; N -3.06 -3.21 2.05; N -1.64 4.28 1.94; N -4.53 -0.72 1.95; Sc 4.12 -2.39 -1.56; Al 2.69 1.79 -3.95; Al -0.21 -3.23 -3.95; N 1.25 -0.73 4.91; N -0.20 1.78 4.91; N -1.64 -0.72 4.91; Al -3.10 1.78 -3.94; Al -4.54 -2.37 -1.55; Al 4.12 -0.73 -3.95; Al 2.69 -3.21 -3.95; Al 5.57 0.10 -1.56; Al 5.52 -1.57 0.87; N 2.70 1.78 4.91; N -0.19 -3.23 4.91; Al 1.24 4.29 -3.95; Ta 4.14 2.61 3.45; Sc -4.55 -0.72 -3.91; N -3.08 1.77 4.91; Ta -0.19 5.12 3.45; Al -5.98 0.12 -1.56; Ta -4.53 2.61 3.48; Ta -0.20 0.11 6.35; N 4.14 -0.72 4.91; Al 1.24 0.96 -6.31; Al -0.21 -1.56 -6.31; N -5.95 1.79 2.06; Ta 5.58 0.11 3.45; Sc -1.65 0.95 -6.30; N -1.64 4.28 4.90; N -4.53 -0.73 4.90; Ta -5.98 0.11 3.45; Ta 2.69 0.11 6.35; Ta 1.25 -2.39 6.35; Ta 1.25 2.61 6.36; Ta -1.64 -2.39 6.36; Al 2.69 -1.56 -6.31; Al 5.57 1.78 -3.95; Ta -1.64 2.61 6.35; Ta -3.09 0.11 6.35; Al -0.20 3.45 -6.31; Al -3.10 -1.56 -6.31; Sc 4.13 0.95 -6.30; Sc 1.24 -4.06 -6.30; N 5.58 1.77 4.91; Al 2.68 3.45 -6.31; Al -1.65 -4.05 -6.30; Al -4.54 0.96 -6.30; N 1.25 -0.72 7.80; N -5.98 1.77 4.91; N -0.20 1.78 7.80; N -1.64 -0.72 7.80; Ta 4.14 2.61 6.35; Sc 7.01 -0.71 -3.91; Ta -0.20 5.11 6.35; Ta -4.53 2.61 6.36; N 2.70 1.78 7.80; N -0.20 -3.23 7.80; Ta 5.58 0.11 6.35; Al 5.57 -1.56 -6.30; N -3.08 1.78 7.80; Al 8.45 0.10 -1.55; Al -0.23 0.13 -8.64; Ta -5.98 0.11 6.35; N 4.14 -0.72 7.80; N -7.42 -0.72 4.91; N 1.25 4.28 7.80; N -1.64 4.28 7.80; N -4.53 -0.73 7.80; Al 2.71 0.13 -8.63; Al 1.24 -2.42 -8.63; Al -3.07 0.13 -8.63; Al -1.65 2.59 -8.63; Sc 1.24 2.61 -8.74; Sc -1.65 -2.39 -8.74; Ta -0.20 0.11 9.25; Ta 2.70 0.11 9.25; Ta 1.25 -2.40 9.25; Ta 1.25 2.61 9.24; Ta -1.64 -2.39 9.24; Ta -1.64 2.61 9.25; Ta -3.08 0.11 9.25; N 5.58 1.78 7.80; Al 4.13 2.59 -8.63; Al -0.18 -4.88 -8.63; Sc 4.13 -2.39 -8.74; N -5.98 1.78 7.80; Al 5.55 0.13 -8.63; Ta 4.14 2.61 9.25; Al -6.01 0.13 -8.63; Ta -4.53 2.61 9.24; N 1.25 -0.72 10.62; Ta 5.58 0.11 9.25; N -0.15 1.80 10.69; N -1.64 -0.78 10.69; Sc 1.25 -0.73 -10.90; Ta -5.98 0.11 9.25; N 2.65 1.80 10.69; N -0.24 -3.20 10.69; N -3.13 1.80 10.69; Al -0.17 1.79 -11.14; Al -1.64 -0.76 -11.14; N 4.14 -0.78 10.69; N 1.25 4.23 10.69; N -3.04 -3.20 10.69; N -1.64 4.28 10.62; N -4.53 -0.72 10.62; Al 2.66 1.79 -11.14; Al -0.23 -3.21 -11.14; Sc -4.53 -0.73 -10.90; Al 4.14 -0.76 -11.14; Al 2.72 -3.21 -11.14; Al -3.06 -3.21 -11.14; N -5.93 1.80 10.69; Ta -8.86 0.11 9.25; Al 5.55 -3.21 -11.14; Sc 7.03 -0.73 -10.90; Al 9.92 -0.76 -11.14"}, "run_times": ["relaxations with the learned potential PET-MAD, which propose the guest's sites, 4 runs (108 to 156 atoms): 122 to 354 s each on 16 vCPUs (AMD EPYC).", "r²SCAN relaxation, 19 runs (108 to 157 atoms): 58 to 1,264 s each on 8 vCPUs (AMD EPYC, Intel Xeon).", "r²SCAN single point, with a search for lower electronic states, in the DFT code, 3 runs (108 to 109 atoms): 312 to 493 s each on 8 vCPUs (AMD EPYC).", "PBEsol stresses of the perfect crystal, for its lattice, in the DFT code (4 atoms): 5 s on 16 vCPUs (AMD EPYC).", "PBEsol single point, with a search for lower electronic states, in the DFT code, 2 runs (108 to 109 atoms): 144 to 146 s each on 8 vCPUs (AMD EPYC).", "RPBE stresses of the perfect crystal, for its lattice, in the DFT code (4 atoms): 5 s on 16 vCPUs (AMD EPYC).", "RPBE single point, with a search for lower electronic states, in the DFT code, 2 runs (108 to 109 atoms): 130 to 171 s each on 8 vCPUs (AMD EPYC).", "r²SCAN single point, with a search for lower electronic states, in the DFT code, 10 runs (156 to 157 atoms): 754 to 4,227 s each on 16 vCPUs (AMD EPYC, Intel Xeon, Intel Xeon 6975P-C).", "PBEsol single point, with a search for lower electronic states, in the DFT code, 2 runs (156 to 157 atoms): 22 s each on one H200.", "RPBE single point, with a search for lower electronic states, in the DFT code, 2 runs (156 to 157 atoms): 23 s each on one H200.", "r²SCAN single point, with a search for lower electronic states, in the DFT code, 2 runs (156 to 157 atoms): 91 to 210 s each on one H100.", "PBEsol single point, with a search for lower electronic states, in the DFT code, 4 runs (156 to 157 atoms): 36 to 64 s each on one H100.", "RPBE single point, with a search for lower electronic states, in the DFT code, 3 runs (156 to 157 atoms): 994 to 3,267 s each on 16 vCPUs (AMD EPYC, Intel Xeon).", "PBEsol single point, with a search for lower electronic states, in the DFT code (157 atoms): 930 s on 16 vCPUs (AMD EPYC).", "RPBE single point, with a search for lower electronic states, in the DFT code (157 atoms): 576 s on 32 vCPUs (AMD EPYC).", "RPBE single point, with a search for lower electronic states, in the DFT code (156 atoms): 41 s on one H100."]}